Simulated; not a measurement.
{"formula": "Ba2SeO5", "space_group": "I4mm", "property": "elastic stiffness", "method": {"name": "r²SCAN, from the stresses under strains of about 1% with the atoms relaxed, at 0 K", "program": "dft", "known_error": "In our tests of r²SCAN on semiconductors and insulators without moments, the bulk modulus was typically 6% from the measured one (167 crystals), and the shear modulus 4%, mostly too high (57)."}, "notes": ["The constants are the independent ones, in Voigt's notation, with x along a and y in the plane of a and b.", "The remaining notes are on the crystal's structure and ground state.", "The gap in r²SCAN is typically 20 to 30% too narrow, by our tests."], "structure": {"cell": {"a": 5.99, "c": 7.648}, "sites": [["Ba", "4b", 0, 0.5, 0], ["Se", "2a", 0, 0, 0.2294], ["O", "2a", 0, 0, 0.0107], ["O", "8c", 0.2044, 0.2044, 0.2781]], "relaxed_in": "r²SCAN", "starting_structure": "a calculated one from the Alexandria database"}, "values": {"bulk_modulus_GPa": null, "shear_modulus_GPa": null, "young_modulus_GPa": null, "poisson_ratio": null, "elastically_stable": false, "elastic_constants_GPa": {"C11": 99.2, "C12": 39.9, "C13": 35.1, "C33": 88.2, "C44": 24.6, "C66": -7.9}, "density_g_per_cm3": 5.25}, "ground_state": {"method": "r²SCAN", "program": "dft", "energy_above_hull_meV_per_atom": 28, "magnetic_order": "none"}, "notes_on_the_results": {"notes": ["The crystal is mechanically unstable, and has no moduli: the strain ε₆ lowers its energy."]}, "run_times": {"this_property": ["r²SCAN relaxation in a fixed cell for the elastic constants, 5 runs (8 atoms, 5×5×5 k-mesh): from 11 s (1 step) to 29 s (6 steps) on 4 vCPUs, summing to 1.9 min."]}}